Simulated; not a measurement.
{"material": "amorphous SiO₂/largely crystalline HfO₂ with an oxide layer of Ta, at 10.9×10¹⁴ cations/cm²", "family": "thinner and thicker dipole layers between amorphous silica and largely crystalline hafnia", "design": {"dopant": "Ta", "codopant": null, "share": 50, "cations": 12}, "added_cations_1e14_per_cm2": {"Ta": 10.88}, "method": "Learned potentials made this structure. NEP89 quenched the two films, and PET-MAD relaxed them, and then, with every mass set to 25 u, melted the middle of the stack at 5000 K, held it at 3200 K for 4.5 ps, cooled it to 1400 K in 9 ps and then to 100 K, and relaxed it. r²SCAN at 500 eV (PAW, Γ point, dipole correction) then relaxed it for up to 12 steps, towards 0.12 eV/Å. Atoms tagged 0 stayed where the potentials put them, and those tagged 2 moved as one body. The undoped stacks' and crystalline oxides' values were calculated beforehand in the DFT code, with the same PAW files. A threshold shift is the vacuum step of a blank, which is the same stack with a layer of HfO₂, less this stack's. The blank's layer has as many cations as this one. What HSE06 adds to the blank is taken from a blank with eight. No cell was tested for whether bonds still join the silica to the hafnia.", "check_against_measurements": "At this dose the method failed its check. With La, Al and Y, mean shifts from the blank were 0.37 V off, where predicting no shift gives 0.29, though the three came out in the measured order. From the stack with no layer, which wasn't the check's zero, they were 0.20 V off. The measured values were interpolated or scaled from other doses, and the other elements and quantities are unchecked at this one. Measured with Ta alone, in other stacks: about +0.1 V from a cap of unknown dose (Sato et al., VLSI Symposium 2008).", "limits": "There is no silicon channel, gate metal or fixed charge, and the layer was put at the interface by hand. The potentials have no explicit long-range electrostatics. PET-MAD's energies favour large dipoles more than r²SCAN's do, so it probably exaggerates differences between layers. The slab's free faces can set its gap. The melt's height is fixed by an assumed volume for each oxide, which the added thickness mostly repeats.", "note": "This is one small glass. Its step scatters from glass to glass by 0.6 to 1.2 V, depending on the layer, so only the mean of many is a prediction. A state's shares are as the DFT code divides it among the atoms, and another division would give other shares.", "zero_of_the_shifts": "The blank only adds HfO₂ to HfO₂, which should shift nothing, yet its vacuum step lies 0.41 ± 0.05 V from that of the stack with no layer, for an unknown cause. So the zero of these shifts is unsure by about that much, and those from the blank were mostly more negative than the measured ones. This layer's mean shift is negative from the blank and positive from the stack with no layer, so the calculation doesn't show which way it moves a threshold.", "threshold_shift_of_all_cells_V": {"mean": -0.365, "standard_error": 0.061, "cells": 128, "mean_from_the_stack_with_no_layer": 0.045}, "r2SCAN": {"vacuum_step_hafnia_less_silica_eV": -1.32, "slab_gap_eV": 3.841, "highest_filled_state_shares": {"Si": 0.0, "O": 0.94, "Hf": 0.06, "Ta": 0.0}, "lowest_empty_state_shares": {"Si": 0.01, "O": 0.34, "Hf": 0.02, "Ta": 0.63}, "threshold_shift_V": 0.615, "largest_force_left_eV_per_angstrom": 0.098, "dopants": {"Ta": {"effective_coordination_number": 5.15, "oxygen_bond_angstrom": 1.948, "share_of_its_oxygens_on_Si": 0.1, "share_of_its_oxygens_on_Hf": 0.5}}, "Si_O_Si_bridges": 46, "oxygens_on_one_Si": 4, "O_O_bonds": 0}, "structure_from_the_learned_potentials": {"cell_angstrom": [10.5, 10.5, 31.0], "elements": "Si Si O O Si O Si O O O O O Si O O O Si O O O O Si O O Si O O O O O Si O O O O O O Si O O Si O O O Si O O O O O O Si O Si O O O Si O Si Si O Si Si Si Si Si O Si O Si O O O O Hf O Hf O O Hf O O Hf Hf Hf O Hf Hf O Hf O O O O O O O O Hf Hf O O O Hf Hf O Hf O O O O O Hf O O Hf Hf O O O Hf O O O O O Hf O O O Hf Hf O O O O Hf Hf Hf O O O O Ta O O Ta O O Ta O O O O Ta O Ta O O O Ta Ta O O O Ta O O O Ta Ta O O O O O O O Ta Ta O O O O O", "tags": "111011001010100101001111001110011000111011100111001000000111101000000110222122221111121121111222212122212212221121122211112111211122212211212121111111111111111111111111111111111111111111", "positions_angstrom": [[9.038, 8.474, 11.245], [10.031, 4.513, 11.172], [9.33, 7.563, 9.919], [8.092, 8.083, 7.582], [0.216, 2.862, 8.88], [8.735, 7.619, 12.596], [3.524, 4.917, 7.608], [3.116, 3.634, 6.663], [1.943, 9.457, 10.054], [4.098, 6.416, 5.116], [4.281, 3.051, 11.233], [0.769, 2.7, 5.687], [1.402, 9.785, 11.556], [2.774, 8.664, 6.086], [2.64, 6.227, 7.249], [7.723, 1.406, 9.47], [5.498, 5.743, 5.748], [0.261, 4.282, 9.727], [1.29, 6.825, 5.16], [4.812, 10.078, 5.68], [4.392, 8.3, 9.973], [4.517, 4.422, 10.37], [0.035, 5.708, 12.16], [3.924, 0.355, 10.673], [6.309, 0.128, 5.874], [5.06, 5.32, 7.254], [4.83, 7.909, 12.532], [4.263, 5.808, 11.17], [3.463, 4.473, 9.144], [6.863, 2.955, 7.317], [2.055, 2.389, 6.643], [5.204, 1.944, 9.133], [2.473, 9.173, 12.579], [10.346, 6.828, 7.501], [1.585, 2.335, 8.201], [8.13, 5.674, 8.595], [1.123, 0.838, 11.974], [7.67, 0.674, 10.934], [6.227, 1.146, 11.511], [6.619, 6.899, 5.692], [10.319, 1.689, 11.55], [10.327, 1.714, 9.924], [6.574, 6.824, 10.615], [3.594, 10.123, 8.115], [2.75, 7.057, 5.855], [8.433, 4.782, 10.987], [6.078, 4.414, 9.879], [7.873, 9.554, 10.868], [6.418, 1.572, 5.115], [9.166, 7.465, 5.26], [8.846, 1.15, 11.935], [3.431, 10.082, 6.509], [10.021, 4.987, 5.75], [7.791, 7.989, 5.975], [2.642, 0.963, 6.145], [6.151, 4.342, 5.141], [6.517, 0.387, 7.459], [3.832, 8.878, 13.408], [10.44, 9.15, 11.629], [3.504, 9.646, 9.657], [4.9, 1.632, 10.704], [9.66, 3.036, 7.67], [7.308, 5.453, 10.013], [9.029, 7.041, 8.421], [10.364, 6.546, 5.89], [6.956, 3.012, 5.684], [6.589, 1.735, 8.344], [8.534, 3.008, 5.288], [9.867, 3.431, 6.095], [10.395, 3.212, 12.066], [5.033, 7.248, 11.068], [7.341, 9.453, 5.422], [5.926, 7.44, 25.879], [8.319, 9.189, 23.872], [3.119, 0.439, 25.826], [5.392, 0.258, 20.782], [5.598, 2.19, 24.068], [9.736, 0.436, 24.357], [5.926, 0.44, 25.879], [3.069, 9.19, 23.87], [8.468, 5.649, 21.727], [6.344, 9.075, 20.25], [6.319, 5.052, 17.067], [2.765, 2.368, 21.788], [7.766, 2.226, 18.016], [7.07, 9.189, 25.457], [1.692, 7.395, 21.861], [7.809, 2.265, 21.858], [4.484, 7.44, 24.352], [2.797, 6.716, 16.618], [2.692, 9.042, 21.861], [1.808, 0.47, 20.989], [5.888, 2.158, 21.039], [5.598, 5.689, 24.067], [3.068, 2.19, 23.87], [0.677, 0.436, 25.882], [3.068, 5.693, 23.87], [4.106, 5.819, 20.501], [8.367, 3.94, 25.831], [5.374, 4.093, 20.466], [1.822, 5.686, 25.457], [5.926, 3.94, 25.881], [0.347, 9.188, 24.069], [4.395, 7.796, 22.114], [7.071, 5.689, 25.458], [1.822, 2.187, 25.457], [8.428, 1.79, 19.965], [7.071, 2.188, 25.458], [0.676, 3.937, 25.885], [3.117, 3.939, 25.825], [9.354, 7.444, 22.266], [6.904, 7.132, 21.566], [8.318, 2.19, 23.873], [9.403, 9.039, 18.137], [4.176, 3.9, 22.232], [3.118, 7.44, 25.828], [9.734, 7.437, 24.358], [4.485, 3.94, 24.353], [9.119, 9.496, 20.169], [9.328, 3.871, 22.235], [3.521, 3.055, 19.96], [2.468, 5.56, 21.703], [0.346, 5.687, 24.07], [4.929, 7.654, 18.334], [8.279, 0.178, 17.655], [3.624, 9.031, 20.094], [0.346, 2.188, 24.072], [2.558, 10.305, 18.767], [1.578, 3.804, 22.124], [7.04, 0.255, 22.044], [0.678, 7.437, 25.882], [1.823, 9.186, 25.456], [9.734, 3.937, 24.358], [8.64, 4.044, 18.171], [8.368, 7.44, 25.832], [8.368, 0.438, 25.83], [4.043, 0.408, 22.23], [7.988, 8.944, 21.716], [4.486, 0.441, 24.354], [10.259, 0.769, 20.362], [5.597, 9.19, 24.067], [9.612, 0.666, 22.219], [8.318, 5.691, 23.872], [0.697, 4.201, 17.256], [6.596, 5.761, 15.335], [6.376, 5.774, 19.542], [4.52, 1.733, 16.342], [0.138, 4.348, 19.069], [2.623, 9.212, 17.1], [0.328, 7.194, 14.709], [1.423, 7.826, 16.186], [2.322, 1.606, 17.958], [10.055, 4.527, 14.664], [3.734, 3.971, 17.011], [5.746, 7.39, 15.48], [5.756, 0.662, 15.06], [0.374, 2.674, 19.79], [7.788, 5.815, 18.123], [2.132, 3.129, 14.909], [4.498, 0.68, 18.976], [5.09, 2.204, 14.078], [9.545, 6.244, 13.68], [0.32, 3.184, 15.614], [10.008, 9.6, 16.114], [1.441, 5.302, 19.922], [5.02, 4.797, 14.689], [5.327, 7.392, 20.332], [0.309, 7.558, 17.602], [5.24, 9.806, 16.383], [7.138, 1.823, 16.111], [4.006, 3.3, 15.216], [8.939, 0.606, 15.706], [8.009, 7.658, 18.403], [9.626, 2.15, 16.876], [4.734, 10.163, 13.775], [7.51, 10.456, 14.582], [5.91, 2.988, 18.646], [8.302, 6.204, 16.258], [0.567, 10.122, 18.82], [4.393, 8.146, 16.628], [3.987, 2.471, 18.147], [3.26, 8.297, 14.811], [6.957, 4.23, 21.677], [10.137, 1.625, 14.601], [7.753, 5.551, 13.829], [9.228, 5.638, 19.794]]}, "structure_after_r2SCAN": {"cell_angstrom": [10.5, 10.5, 31.0], "elements": "Si Si O O Si O Si O O O O O Si O O O Si O O O O Si O O Si O O O O O Si O O O O O O Si O O Si O O O Si O O O O O O Si O Si O O O Si O Si Si O Si Si Si Si Si O Si O Si O O O O Hf O Hf O O Hf O O Hf Hf Hf O Hf Hf O Hf O O O O O O O O Hf Hf O O O Hf Hf O Hf O O O O O Hf O O Hf Hf O O O Hf O O O O O Hf O O O Hf Hf O O O O Hf Hf Hf O O O O Ta O O Ta O O Ta O O O O Ta O Ta O O O Ta Ta O O O Ta O O O Ta Ta O O O O O O O Ta Ta O O O O O", "tags": "111011001010100101001111001110011000111011100111001000000111101000000110222122221111121121111222212122212212221121122211112111211122212211212121111111111111111111111111111111111111111111", "positions_angstrom": [[9.021, 8.493, 11.222], [10.013, 4.536, 11.17], [9.328, 7.567, 9.915], [8.092, 8.083, 7.582], [0.217, 2.873, 8.882], [8.674, 7.654, 12.566], [3.524, 4.917, 7.608], [3.116, 3.634, 6.663], [1.893, 9.501, 9.994], [4.098, 6.416, 5.116], [4.255, 3.032, 11.211], [0.769, 2.7, 5.687], [1.375, 9.81, 11.507], [2.774, 8.664, 6.086], [2.64, 6.227, 7.249], [7.731, 1.434, 9.462], [5.498, 5.743, 5.748], [0.254, 4.293, 9.732], [1.29, 6.825, 5.16], [4.812, 10.078, 5.68], [4.33, 8.267, 9.943], [4.507, 4.408, 10.364], [-0.001, 5.741, 12.156], [3.925, 0.329, 10.66], [6.309, 0.128, 5.874], [5.06, 5.32, 7.254], [4.829, 7.917, 12.49], [4.252, 5.789, 11.171], [3.453, 4.473, 9.14], [6.863, 2.955, 7.317], [2.055, 2.389, 6.643], [5.198, 1.932, 9.121], [2.483, 9.18, 12.47], [10.346, 6.828, 7.501], [1.585, 2.335, 8.201], [8.13, 5.674, 8.595], [1.11, 0.854, 11.967], [7.666, 0.688, 10.915], [6.22, 1.147, 11.49], [6.619, 6.899, 5.692], [10.306, 1.71, 11.552], [10.326, 1.725, 9.925], [6.545, 6.824, 10.57], [3.594, 10.123, 8.115], [2.75, 7.057, 5.855], [8.413, 4.789, 10.977], [6.067, 4.396, 9.872], [7.87, 9.574, 10.82], [6.418, 1.572, 5.115], [9.166, 7.465, 5.26], [8.834, 1.162, 11.925], [3.431, 10.082, 6.509], [10.021, 4.987, 5.75], [7.791, 7.989, 5.975], [2.642, 0.963, 6.145], [6.151, 4.342, 5.141], [6.517, 0.387, 7.459], [3.83, 8.922, 13.319], [10.421, 9.165, 11.618], [3.471, 9.635, 9.644], [4.886, 1.616, 10.69], [9.66, 3.036, 7.67], [7.287, 5.449, 9.996], [9.029, 7.041, 8.421], [10.364, 6.546, 5.89], [6.956, 3.012, 5.684], [6.589, 1.735, 8.344], [8.534, 3.008, 5.288], [9.867, 3.431, 6.095], [10.367, 3.234, 12.066], [5.004, 7.234, 11.033], [7.341, 9.453, 5.422], [5.746, 7.671, 25.738], [8.138, 9.42, 23.73], [2.938, 0.67, 25.685], [5.257, 0.48, 20.653], [5.417, 2.421, 23.927], [9.555, 0.667, 24.216], [5.746, 0.671, 25.738], [2.889, 9.422, 23.728], [8.318, 5.852, 21.588], [6.198, 9.285, 20.138], [6.28, 5.108, 16.887], [2.61, 2.609, 21.639], [7.703, 2.412, 17.854], [6.89, 9.42, 25.315], [1.526, 7.63, 21.716], [7.682, 2.475, 21.713], [4.304, 7.671, 24.211], [2.637, 6.894, 16.584], [2.537, 9.267, 21.72], [1.682, 0.697, 20.848], [5.766, 2.369, 20.91], [5.417, 5.92, 23.926], [2.888, 2.422, 23.729], [0.496, 0.668, 25.741], [2.888, 5.924, 23.729], [3.985, 6.02, 20.366], [8.187, 4.172, 25.69], [5.254, 4.291, 20.315], [1.642, 5.918, 25.316], [5.746, 4.172, 25.74], [0.167, 9.419, 23.928], [4.214, 7.99, 21.986], [6.891, 5.92, 25.316], [1.641, 2.418, 25.316], [8.32, 2.001, 19.805], [6.891, 2.42, 25.316], [0.496, 4.169, 25.744], [2.937, 4.171, 25.684], [9.176, 7.656, 22.124], [6.739, 7.308, 21.403], [8.138, 2.422, 23.732], [9.289, 9.174, 18.096], [4.031, 4.116, 22.078], [2.938, 7.671, 25.687], [9.554, 7.668, 24.216], [4.305, 4.172, 24.212], [8.993, 9.693, 20.083], [9.187, 4.094, 22.094], [3.408, 3.255, 19.785], [2.342, 5.811, 21.573], [0.166, 5.919, 23.929], [4.79, 7.816, 18.226], [8.217, 0.304, 17.547], [3.489, 9.222, 19.957], [0.166, 2.419, 23.931], [2.432, 10.499, 18.616], [1.449, 4.061, 21.987], [6.909, 0.47, 21.907], [0.498, 7.668, 25.741], [1.643, 9.417, 25.315], [9.554, 4.168, 24.217], [8.597, 4.215, 17.972], [8.187, 7.671, 25.691], [8.187, 0.669, 25.689], [3.903, 0.633, 22.09], [7.808, 9.137, 21.583], [4.306, 0.672, 24.213], [10.134, 0.984, 20.233], [5.416, 9.422, 23.925], [9.481, 0.945, 22.078], [8.138, 5.923, 23.731], [0.68, 4.309, 17.149], [6.491, 5.862, 15.187], [6.239, 5.943, 19.352], [4.514, 1.872, 16.226], [0.055, 4.547, 18.93], [2.479, 9.378, 16.978], [0.22, 7.271, 14.693], [1.218, 7.975, 16.194], [2.236, 1.776, 17.742], [10.005, 4.564, 14.63], [3.677, 4.114, 16.819], [5.625, 7.483, 15.398], [5.725, 0.727, 14.964], [0.294, 2.897, 19.701], [7.692, 5.981, 17.985], [2.099, 3.168, 14.764], [4.369, 0.861, 18.848], [5.058, 2.245, 13.943], [9.472, 6.281, 13.658], [0.318, 3.235, 15.547], [10.014, 9.667, 16.079], [1.329, 5.534, 19.782], [4.956, 4.886, 14.486], [5.167, 7.594, 20.18], [0.144, 7.615, 17.621], [5.125, 9.922, 16.284], [7.134, 1.927, 15.953], [3.968, 3.379, 15.046], [8.914, 0.671, 15.622], [7.862, 7.818, 18.325], [9.599, 2.224, 16.792], [4.733, 10.214, 13.662], [7.478, 10.477, 14.533], [5.836, 3.137, 18.507], [8.191, 6.416, 16.123], [0.449, 10.299, 18.725], [4.248, 8.261, 16.488], [3.907, 2.644, 17.994], [3.218, 8.379, 14.714], [6.817, 4.44, 21.536], [10.129, 1.661, 14.529], [7.701, 5.541, 13.745], [9.085, 5.79, 19.647]]}, "run_times": ["melt and quench of 2 cells with the learned potential PET-MAD, 64 runs (186 atoms): 2,757 to 5,511 s each on 4 vCPUs (AMD EPYC, Intel Xeon).", "r²SCAN relaxation, 128 runs (186 atoms): 140 to 1,916 s each on 16 vCPUs (AMD EPYC, Intel Xeon).", "HSE06 single point, 4 runs (186 atoms): 699 to 1,373 s each on 16 vCPUs (AMD EPYC, Intel Xeon)."]}